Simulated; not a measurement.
{"formula": "CsKBe2Cl6", "space_group": "C2/c", "property": "electric field gradients and quadrupole couplings", "method": {"name": "r²SCAN+rVV10", "program": "dft", "known_error": "In our tests on 74 crystals, 83 quadrupole couplings of various elements lay typically 10% from the measured ones, and within 25% four times in five, though small ones can be far off."}, "notes": ["The gradients are for atoms at rest. Vzz is the tensor's principal value of largest size. A coupling is the size of eQVzz/h, for the isotope's tabulated quadrupole moment Q (Stone, IAEA, INDC(NDS)-0833, 2021). A site's number counts its element's sites in the structure's order.", "The remaining notes are on the crystal's structure and ground state.", "The gap of a halide in r²SCAN+rVV10 is typically 25 to 35% too narrow, by our tests."], "values": {"sites": {"Cs": {"Vzz_1e21_V_per_m2": -1.23, "asymmetry": 0.57, "isotope": "133Cs", "quadrupole_coupling_size_MHz": 0.102, "highest_NQR_line_MHz": 0.021}, "K": {"Vzz_1e21_V_per_m2": 0.48, "asymmetry": 0.42, "isotope": "39K", "quadrupole_coupling_size_MHz": 0.705, "highest_NQR_line_MHz": 0.363}, "Be": {"Vzz_1e21_V_per_m2": 0.98, "asymmetry": 0.04, "isotope": "9Be", "quadrupole_coupling_size_MHz": 1.26, "highest_NQR_line_MHz": 0.628}, "Cl1": {"Vzz_1e21_V_per_m2": 8.96, "asymmetry": 0.32, "Vzz_axis": "towards a neighbouring Be", "isotope": "35Cl", "quadrupole_coupling_size_MHz": 17.7, "highest_NQR_line_MHz": 9.0}, "Cl2": {"Vzz_1e21_V_per_m2": 8.85, "asymmetry": 0.49, "Vzz_axis": "towards a neighbouring Be", "isotope": "35Cl", "quadrupole_coupling_size_MHz": 17.5, "highest_NQR_line_MHz": 9.08}, "Cl3": {"Vzz_1e21_V_per_m2": 8.52, "asymmetry": 0.44, "Vzz_axis": "towards a neighbouring Be", "isotope": "35Cl", "quadrupole_coupling_size_MHz": 16.8, "highest_NQR_line_MHz": 8.69}}}, "structure": {"cell": {"a": 11.078, "b": 13.041, "c": 9.031, "beta": 110.19}, "sites": [["Cs", "4e", 0, 0.1502, 0.25], ["K", "4e", 0, 0.589, 0.25], ["Be", "8f", 0.248, 0.3842, 0.2932], ["Cl", "8f", 0.0894, 0.3877, 0.1172], ["Cl", "8f", 0.1627, 0.2434, 0.6479], ["Cl", "8f", 0.1939, 0.0054, 0.0819]], "relaxed_in": "r²SCAN+rVV10", "starting_structure": "a calculated one from the Alexandria database"}, "ground_state": {"method": "r²SCAN+rVV10", "program": "dft", "energy_above_hull_meV_per_atom": 66, "magnetic_order": "none"}, "notes_on_the_results": {"notes": ["By Löwdin's projections, Cl1's p orbital along the axis of Vzz holds 1.71 electrons, and the two across it 1.88 each on average; Cl2's p orbital along the axis of Vzz holds 1.71 electrons, and the two across it 1.87 each on average; Cl3's p orbital along the axis of Vzz holds 1.70 electrons, and the two across it 1.86 each on average. These counts move charge from anions to cations, so they compare only between sites with like neighbours, and to about 0.03 electron. In our tests an imbalance of under 0.2 electron followed the gradient poorly."]}, "run_times": {"this_property": ["r²SCAN+rVV10 single point with electric field gradients (20 atoms, 84 k-points): 26 s on 16 vCPUs (Intel Xeon).", "r²SCAN+rVV10 single point (20 atoms, 84 k-points): 27 s on 16 vCPUs (Intel Xeon).", "Together these used 14 vCPU-minutes."]}}